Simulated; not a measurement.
{"formula": "GaAlSb2", "space_group": "P-4m2", "property": "a dopant's or impurity's charge states, levels and formation energy", "of": {"defect": "Mn on Al's site"}, "series": ["Guests on Al's site in GaAlSb2 (P-4m2)", "Mn on Al's site in different crystals"], "results": {"r²SCAN+rVV10": {"method": {"name": "r²SCAN+rVV10 supercell at one k-point, searched from several starting structures in PBEsol, corrected for its size, and set against HSE06's band edges, with the energies of the states that are stable or nearly so from a larger supercell of 96 atoms at four k-points", "program": "VASP 6.6.1 for the supercells and the alignment of the band edges, and our DFT code for the host's permittivities, gap in HSE06 and competing phases, with our own scripts for the search, the relaxations and the size correction", "known_error": "As it's run here, against 45 measured levels of 3d metals on a site (19 in Si or Ge), this method was 0.21 eV off on average, or 17% of the gap (101% at worst), and mostly too high, where guessing mid-gap is 24% off. Any that it didn't find in the gap (8) count as at its edge. That missed our pass mark, since it often mistook the change from one guest to another. As it's run here, 30 levels of 3d metals were 0.19 eV from measured ones on average, or 22% of their mean depth, and mostly too high. Any that it didn't find in the gap (1) count as at its edge. The tests of the method as it's run here weren't blind: the calculation, and our rules for which values count, were refined after results on those cases had been seen, though nothing was fitted to them. With earlier builds and no larger supercell, a blind test passed our mark on 28 levels of Ti to Cu, nearly all in tetrahedral semiconductors, whose depths were 0.18 eV from measured ones on average (21% of the mean depth), though both in gaps of over 3.5 eV were 0.8 eV too high. Formation energies were checked only for 8 interstitial 3d metals in Si, and were 0.43 eV (16%) from measured ones on average, and mostly too low.", "formation_energies": "They are VASP's, all raised by 0.03 eV, which is our DFT code's difference from it on single points at a charge of −1, each with its own elements. That is because VASP's PAW files here are lighter."}, "values": {"host_band_gap_in_HSE06_eV": 1.09, "stable_charges": [0, -1], "further_charges_may_be_stable": true, "transition_levels": [{"charges": "0/-1", "above_valence_band_eV": 0.12, "below_conduction_band_eV": 0.97}], "formation_energy_with_fermi_level_at_valence_band_top_eV": {"0": 1.22, "-1": 1.34, "-2": 3.19}, "formation_energy_with_fermi_level_in_mid_gap_eV": 0.79, "growth_for_these_energies": {"favours_the_defect": "most", "chemical_potentials_from_elements_at_0_K_eV": {"Mn": -0.6, "Al": -0.48}, "in_equilibrium_with": ["solid AlSb from the Materials Project", "solid MnSb from the Materials Project"]}, "unpaired_electrons": {"0": 4, "-1": 5}}, "bader_charges": {"method": "Bader's partition of r²SCAN+rVV10's density in our DFT code, on VASP's structures and spins, in units of e. They are usually much smaller than formal charges.", "by_the_cell's_charge": {"0": {"guest": 0.74, "atom_that_it_replaces": 1.84, "nearest_neighbours": [{"element": "Sb", "count": 4, "mean_charge": -0.86, "in_the_perfect_crystal": -1.12}]}, "−1": {"guest": 0.75, "atom_that_it_replaces": 1.84, "nearest_neighbours": [{"element": "Sb", "count": 4, "mean_charge": -0.92, "in_the_perfect_crystal": -1.12}]}}}, "second_code": {"method": "Our DFT code repeated the stable states in r²SCAN+rVV10 as single points on VASP's structures and spins, with its own PAW files and its own energies of the elements. It then searched each for a lower electronic state, with the spin free and the atoms held. The structures, the band edges, any change in a larger supercell and any hydrogen-like estimate are taken from the first calculation, so those aren't checked.", "levels_above_valence_band": {"(0/−1)": {"VASP_eV": 0.12, "dft_eV": 0.12, "difference_as_percent_of_the_gap": 0.0}}, "formation_energy_from_the_elements_in_mid_gap": {"VASP_eV": 0.64, "dft_eV": 0.67, "difference_as_percent": 4.0}, "search_by_charge": {"0": "It found no state more than 0.05 eV lower.", "−1": "It found no state more than 0.05 eV lower."}}}, "HSE06": {"method": {"name": "HSE06 supercell at one k-point, with the atoms relaxed from where r²SCAN+rVV10 left them after a search in PBEsol, and corrected for its size, with r²SCAN+rVV10's changes of energy in a larger supercell of 96 atoms at four k-points", "program": "Our DFT code, after the semilocal runs in VASP 6.6.1, with our own scripts for the search, the relaxations and the size correction", "known_error": "As it's run here, against 45 measured levels of 3d metals on a site (19 in Si or Ge), this method was 0.18 eV off on average, or 16% of the gap (101% at worst), where guessing mid-gap is 24% off. Any that it didn't find in the gap (7) count as at its edge. That missed our pass mark, since it often mistook the change from one guest to another. As it's run here, 30 levels of 3d metals were 0.18 eV from measured ones on average, or 21% of their mean depth. Any that it didn't find in the gap (5) count as at its edge. The tests of the method as it's run here weren't blind: the calculation, and our rules for which values count, were refined after results on those cases had been seen, though nothing was fitted to them."}, "values": {"host_band_gap_eV": 1.09, "stable_charges": [0, -1], "transition_levels": [{"charges": "0/-1", "above_valence_band_eV": 0.13, "below_conduction_band_eV": 0.96, "doubt": "Its hole may be widely spread, which in so small a cell makes it too deep"}]}}, "DD-RSH-CAM": {"method": {"name": "DD-RSH-CAM supercell at one k-point, with the atoms relaxed from where r²SCAN+rVV10 left them after a search in PBEsol, and corrected for its size, with r²SCAN+rVV10's changes of energy in a larger supercell of 96 atoms at four k-points", "program": "Our DFT code, after the semilocal runs in VASP 6.6.1, with our own scripts for the search, the relaxations and the size correction", "known_error": "As it's run here, against 42 measured levels of 3d metals on a site (19 in Si or Ge), this method was 0.23 eV off on average, or 19% of the gap (89% at worst), where guessing mid-gap is 24% off. Any that it didn't find in the gap (7) count as at its edge. That missed our pass mark, since it often mistook the change from one guest to another. It gave no value for 3 more. As it's run here, 27 levels of 3d metals were 0.44 eV from measured ones on average, or 51% of their mean depth. We count that as a miss. Any that it didn't find in the gap (7) count as at its edge. It gave no value for 3 more, which may be the harder ones. The tests of the method as it's run here weren't blind: the calculation, and our rules for which values count, were refined after results on those cases had been seen, though nothing was fitted to them."}, "values": {"host_band_gap_eV": 1.16, "stable_charges": [0, -1], "transition_levels": [{"charges": "0/-1", "above_valence_band_eV": 0.15, "below_conduction_band_eV": 1.01, "doubt": "Its hole may be widely spread, which in so small a cell makes it too deep"}]}}}, "agreement": "The functionals r²SCAN+rVV10, HSE06 and DD-RSH-CAM agree that this defect can turn negative (an acceptor level), and that it is stable at a charge of 0 and −1. A level counts here however deep it is, and needn't dope the crystal. Further charges may be stable in r²SCAN+rVV10. The one level that can be compared is (0/−1): r²SCAN+rVV10, HSE06 and DD-RSH-CAM put it 11%, 12% and 13% of the way up their gaps, and differ by 2% of the gap. These results aren't independent: the hybrids start from r²SCAN+rVV10's structures and spins, or from each other's, and try no other charge, and r²SCAN+rVV10 takes HSE06's band edges.", "formation_energy_from_the_elements_in_mid_gap": {"about": "The guest comes from its element at 0 K, and any atom that it replaces returns to its own, so no compound limits their chemical potentials. The Fermi level is in the middle of HSE06's gap, and each method has its own lowest charge there. The elements have r²SCAN's structures and magnetic orders in each method, but for weak moments and moves worth under 0.05 eV, and any change that r²SCAN found in a larger supercell is added in each. Unless it's noted otherwise, the r²SCAN and rev-vdW-DF2 values are VASP's, shifted by our DFT code's difference from it on single points in r²SCAN. The HSE06 value comes from the same code and supercells as its levels, with no dispersion forces. The rev-vdW-DF2 value comes from single points in VASP on r²SCAN's structures and spins, at each charge within 0.5 eV of the lowest in r²SCAN. HSE06's and rev-vdW-DF2's formation energies haven't been checked against measurements. HSE06's value rests on elemental Mn, and a hybrid is poorly suited to a magnetic metal.", "r²SCAN+rVV10": {"program": "VASP, shifted towards our DFT code", "charge": -1, "energy_eV": 0.67}, "HSE06": {"program": "our DFT code", "charge": -1, "energy_eV": 0.06, "by_charge_with_fermi_level_at_valence_band_top_eV": {"0": 0.47, "−1": 0.61}}, "rev-vdW-DF2": {"program": "VASP, shifted towards our DFT code", "charge": -1, "energy_eV": 1.3}, "agreement": {"on_the_sign": "too near zero to tell", "spread_eV": 1.24, "spread_as_percent_of_the_mean_size": 183}}, "explaining_quantities": {"about": "These are for the first supercell, and the charges that came out stable, except those whose energy is only an estimate. Each functional relaxes from the last one's structure, and stops once it's predicted to gain under 8 meV more (16 in r²SCAN, after its first step), so distances may be a few hundredths of an Å off its own minimum, or still the last one's. One k-point can split bonds that should be equal, by as much as 6% for a soft centre in a narrow gap, and so a splitting of that size doesn't show a real distortion. A guest's move off its site may be false too. Orbitals are Kohn–Sham ones at the supercell's one k-point, which misses the band edges, and count from that functional's own valence-band top with no correction for the cell's charge, so they aren't transition levels. The nearest atoms needn't all be bonded.", "host_band_edges_on_r²SCAN+rVV10's_structure_with_the_mean_potentials_aligned": {"r²SCAN+rVV10": {"valence_band_top_eV": 0.0, "conduction_band_bottom_eV": 0.73}, "HSE06": {"valence_band_top_eV": -0.23, "conduction_band_bottom_eV": 0.86}}, "host_static_permittivity_in_r²SCAN_principal_values": [13.6, 13.6, 13.6], "r²SCAN+rVV10": {"moments_and_shares": "within VASP's atomic spheres", "nearest_atoms_of_the_replaced_atom_Å": {"Sb": [2.66, 2.66, 2.66, 2.66]}, "by_charge": {"0": {"nearest_atoms_Å": {"Sb": [2.65, 2.66, 2.67, 2.67]}, "guest_off_its_site_Å": 0.01, "largest_move_of_a_host_atom_Å": 0.04, "the_cell's_moment_μB": 4, "moment_on_the_guest_μB": 4.13, "highest_filled_orbital": {"eV": -0.19, "percent_on_the_guest": 7}, "lowest_empty_orbital": {"eV": 0.17, "percent_on_the_guest": 11}}, "-1": {"nearest_atoms_Å": {"Sb": [2.67, 2.67, 2.67, 2.67]}, "guest_off_its_site_Å": 0.01, "largest_move_of_a_host_atom_Å": 0.04, "the_cell's_moment_μB": 5, "moment_on_the_guest_μB": 4.22, "highest_filled_orbital": {"eV": 0.1, "percent_on_the_guest": 11}, "lowest_empty_orbital": {"eV": 1.37, "percent_on_the_guest": 33}}}}, "HSE06": {"moments_and_shares": "Hirshfeld's and Voronoi's, in our DFT code", "nearest_atoms_of_the_replaced_atom_Å": {"Sb": [2.65, 2.65, 2.66, 2.66]}, "by_charge": {"0": {"nearest_atoms_Å": {"Sb": [2.68, 2.69, 2.71, 2.71]}, "guest_off_its_site_Å": 0.01, "largest_move_of_a_host_atom_Å": 0.08, "the_cell's_moment_μB": 4, "moment_on_the_guest_μB": 4.49, "highest_filled_orbital": {"eV": -0.2, "percent_on_the_guest": 3}, "lowest_empty_orbital": {"eV": 0.28, "percent_on_the_guest": 6}}, "-1": {"nearest_atoms_Å": {"Sb": [2.7, 2.7, 2.7, 2.7]}, "guest_off_its_site_Å": 0.01, "largest_move_of_a_host_atom_Å": 0.05, "the_cell's_moment_μB": 5, "moment_on_the_guest_μB": 4.57, "highest_filled_orbital": {"eV": 0.01, "percent_on_the_guest": 6}, "lowest_empty_orbital": {"eV": 1.81, "percent_on_the_guest": 7}}}}, "DD-RSH-CAM": {"moments_and_shares": "Hirshfeld's and Voronoi's, in our DFT code", "nearest_atoms_of_the_replaced_atom_Å": {"Sb": [2.65, 2.65, 2.65, 2.65]}, "by_charge": {"0": {"nearest_atoms_Å": {"Sb": [2.72, 2.73, 2.74, 2.75]}, "guest_off_its_site_Å": 0.01, "largest_move_of_a_host_atom_Å": 0.11, "the_cell's_moment_μB": 4, "moment_on_the_guest_μB": 4.7, "highest_filled_orbital": {"eV": -0.16, "percent_on_the_guest": 2}, "lowest_empty_orbital": {"eV": 0.34, "percent_on_the_guest": 5}}, "-1": {"nearest_atoms_Å": {"Sb": [2.73, 2.73, 2.74, 2.74]}, "guest_off_its_site_Å": 0.01, "largest_move_of_a_host_atom_Å": 0.09, "the_cell's_moment_μB": 5, "moment_on_the_guest_μB": 4.75, "highest_filled_orbital": {"eV": 0.0, "percent_on_the_guest": 4}, "lowest_empty_orbital": {"eV": 1.85, "percent_on_the_guest": 3}}}}}, "structure": {"host": {"relaxed_in": "r²SCAN+rVV10", "relaxed_by": "our DFT code", "cell": {"a": 4.338, "c": 6.129}, "sites": [["Ga", "1a", 0, 0, 0], ["Al", "1c", 0.5, 0.5, 0.5], ["Sb", "2g", 0, 0.5, 0.2487]], "starting_structure": "an ordered model of a disordered alloy, made by putting other elements into a structure from the Materials Project or the Crystallography Open Database and relaxing it with the learned potential PET-OMat"}, "defect_in_r²SCAN+rVV10": {"supercell_vectors_Å": [[-4.338, -8.677, -6.129], [4.338, -8.677, 6.129], [-8.677, 4.338, 6.129]], "the_16_nearest_atoms_from_the_guest_by_charge_Å": {"0": [["Sb", 2.17, -0.01, -1.53], ["Sb", -2.17, -0.01, -1.53], ["Sb", -0.01, -2.16, 1.57], ["Sb", 0.0, 2.15, 1.58], ["Al", -0.01, 4.3, -0.01], ["Al", 0.0, -4.31, 0.0], ["Al", 4.33, 0.0, -0.02], ["Ga", 2.18, 2.14, -3.08], ["Ga", -2.19, 2.14, -3.08], ["Ga", 2.16, -2.19, 3.07], ["Ga", -2.17, 2.18, 3.07], ["Ga", 2.17, 2.18, 3.07], ["Ga", -2.19, -2.16, -3.07], ["Ga", 2.19, -2.17, -3.07], ["Al", -4.35, -0.01, -0.03], ["Ga", -2.17, -2.19, 3.08]], "-1": [["Sb", 0.0, 2.18, 1.54], ["Sb", -0.01, -2.18, 1.54], ["Sb", 2.17, 0.0, -1.56], ["Sb", -2.17, 0.0, -1.56], ["Al", 0.0, -4.33, 0.01], ["Al", 4.33, 0.01, -0.03], ["Al", -0.01, 4.33, 0.01], ["Ga", -2.15, 2.19, 3.06], ["Ga", 2.14, -2.2, 3.06], ["Ga", 2.14, 2.2, 3.06], ["Al", -4.34, 0.0, -0.04], ["Ga", -2.16, -2.19, 3.06], ["Ga", 2.18, 2.15, -3.08], ["Ga", -2.19, -2.15, -3.07], ["Ga", 2.19, -2.15, -3.07], ["Ga", -2.2, 2.15, -3.08]]}}}, "notes": {"on all the methods": ["Charges from +4 to −4 were calculated, in a supercell of 48 atoms whose images lie 11.5 Å apart. There, at one mean-value k-point, away from Γ, VASP relaxed 66 defect structures with PBEsol, and then, with r²SCAN+rVV10, the best at each charge that the defect held. A relaxation stops, often at its first step in the second functional, once it is predicted to gain under 4 meV more in the first or 8 meV in the second (16 after its first step), and that gain is counted. One that runs out of steps may have up to 50 meV left. The size correction (after Kumagai and Oba) uses a static permittivity of 13.6. Of the structures in PBEsol, 20 began from random distortions, at charges of +1, 0 and −1. Where PBEsol left other forms near the best there, the lowest few were relaxed in r²SCAN+rVV10 too. That stage found no clearly lower state that is counted.", "Only the nearest neighbours are listed, so longer bonds may be left out.", "Every value leaves out spin–orbit coupling, which in r²SCAN+rVV10 narrows the host's gap by 0.21 eV (28%).", "The host was relaxed with its symmetry kept. On a coarser k-mesh that both codes took, VASP's gap with the supercell's PAW files differs from our DFT code's in HSE06 by +0.032 eV (+2.9%), and in DD-RSH-CAM by +0.132 eV (+11.2%). The conduction-band bottom is set by our DFT code's gap, so depths below it from VASP's cells would change by as much against VASP's own.", "DD-RSH-CAM's share of exact exchange comes from the electronic permittivity in r²SCAN, and wasn't made self-consistent. Fitted to the screening in the random-phase approximation on r²SCAN's bands, its inverse range is 1.15 Å⁻¹.", "The search can still miss a lower structure. In 91 settled defects of a random sample, twelve further random starting structures at each charge that they held lowered the least energy at some Fermi level by over 0.1 eV in 11, in r²SCAN's first supercell. The median of those falls was 0.4 eV (17% of the gap), and the largest 1.9 eV. Counting unstable charges too, 27 of 424 states fell by over 0.1 eV. This record's values include no such further random structures.", "To scale any error here, 0.1 eV is 9.1% of this crystal's gap in HSE06. The tests and other runs of ours that the methods' notes cite mostly used earlier builds of the programs."], "on r²SCAN+rVV10": ["Aligned by the mean electrostatic potential, HSE06's valence-band top lies 0.23 eV below r²SCAN+rVV10's, and its conduction-band bottom 0.13 eV above r²SCAN+rVV10's, whose gap is 0.73 eV with the supercell's settings. Unless it is said below, a deep level stays put while those edges move, so its depth changes by that edge's shift.", "With r²SCAN+rVV10, VASP also relaxed the states that are stable or nearly so in a larger supercell, of 96 atoms whose images lie 15.0 Å apart, and corrected them likewise. That changed their energies by +0.03 eV at +1, +0.11 eV at 0 and +0.01 eV at −1. In that cell they and the perfect crystal were last relaxed with four k-points in place of one, which by itself changed their energies by up to 0.02 eV, except that a state with a trapped or a widely spread carrier kept one, and takes that change from a state without it. The results include those changes, while the structures are the first cell's. Any other charge takes the change of the nearest one that was repeated. Counting from the valence-band top, the first cell alone gave (0/−1) at 0.22 eV.", "At a charge of 0 the hole has a wide orbital made of the band's own states, so that hole's energy is counted from the valence-band top, and moves with it from r²SCAN to HSE06.", "At a charge of 0, with four unpaired electrons and 89% of the atoms' spin on one Mn, it has 4 Sb at 2.66 Å, where Al had 4 Sb at 2.66 Å. At a charge of −1, with five unpaired electrons and 94% of the atoms' spin on one Mn, it has 4 Sb at 2.67 Å, where Al had 4 Sb at 2.66 Å.", "These energies put the crystal 4 meV per atom above its competing phases of other formulas, which is within the functional's error, so it is taken as level with them, which narrows the chemical potentials' range or fixes them.", "Where Mn has a partly filled d or f shell, its levels are less sure, since r²SCAN misplaces such a shell. At a charge of +2 a state with four unpaired electrons lay lowest in PBEsol, but had some of its charge in a band. So the one that was kept, with two unpaired electrons, may be an excited state, and that charge more stable than it seems.", "These numbers aren't settled, and are only for information. With the Fermi level at the valence-band top, the formation energy came out at 1.42 eV at a charge of +1.", "With the Fermi level at the valence-band top, the formation energy is 2.02 eV at a charge of +2, 5.39 eV at −3 and 8.06 eV at −4. By these runs those charges are never stable, and in a larger cell the defect may not keep them.", "No formation energy is given at a charge of +4, where the spin that lay lowest in PBEsol had some of its charge in a band, so that the one that was kept may be an excited state.", "The chemical potentials rest on energies at 0 K in r²SCAN+rVV10, by our DFT code, of the elements, the host and any competing phases, each relaxed within its symmetry and searched for lower magnetic states in small cells. Those phases were picked from lists of known and predicted crystals by earlier calculations and learned potentials' estimates, so one may have been missed. Unmeasured cells that seem to be only the host with a little of the guest weren't counted.", "The formation energy depends only on the difference between the two chemical potentials, and other pairs may give the same."], "on HSE06": ["Our DFT code then relaxed the perfect cell and ten of the defect's structures in HSE06, on the same lattice but without dispersion forces. The perfect cell's atoms moved by up to 0.01 Å, which gained 0.00 eV, and the defect's structures were given the same moves beforehand. The valence-band top and the gap of 1.09 eV are HSE06's by our DFT code for the crystal's own cell, whose atoms were relaxed likewise, but on a k-mesh and with its symmetry kept. That hardly changed the gap.", "A carrier is widely spread in the hybrid. In so small a cell such a hole's exchange with itself and the size correction tend to make its level too deep, and it may really be shallow.", "At each structure's end our DFT code searched for a lower electronic state, with the net spin free. The atoms were held in that search, so it can miss a state that is lower only once they have moved. At a charge of +2 it found a state 0.11 eV lower, with a net moment of 4.0 μB, which isn't counted, since a carrier is in a band or a wide orbital there, which gains too much by exchange with itself in so small a cell.", "With r²SCAN+rVV10, VASP also relaxed the states that are stable or nearly so in a larger supercell, of 96 atoms whose images lie 15.0 Å apart, and corrected them likewise. That changed their energies by +0.03 eV at +1, +0.11 eV at 0 and +0.01 eV at −1. In that cell they and the perfect crystal were last relaxed with four k-points in place of one, which by itself changed their energies by up to 0.02 eV, except that a state with a trapped or a widely spread carrier kept one, and takes that change from a state without it. HSE06 wasn't run in that cell, and its energies at those charges are given the same changes. Any other charge takes the change of the nearest one that was repeated.", "As the Fermi level rises through the gap, the defect's charge goes from 0 to −1. (0/−1) lies 0.13 eV above the valence-band top and 0.96 eV below the conduction-band bottom. No positive state was found to be stable in the gap (though the crossing (+1/0) lies only 0.17 eV inside the valence band).", "Counting from the valence-band top, the study from r²SCAN+rVV10's energies, in the same gap, has (0/−1) at 0.12 eV.", "At a charge of 0, with four unpaired electrons and 88% of the atoms' spin on one Mn, it has 4 Sb at 2.68 to 2.71 Å, where Al had 4 Sb at 2.66 Å. At a charge of −1, with five unpaired electrons and 91% of the atoms' spin on one Mn, it has 4 Sb at 2.70 Å, where Al had 4 Sb at 2.66 Å.", "In HSE06 some of the charge is in a band at a charge of +4, −3 and −4, so those are left out.", "The defect's own relaxation in HSE06 gained 0.07 eV at +2, 0.05 eV at +1, 0.02 eV at 0, 0.02 eV at −1 and 0.05 eV at −2. At a charge of 0 a carrier has a wide orbital, which in so small a cell gains up to 0.09 eV too much by exchange with itself, so it may be bound that much less.", "Where Mn has a partly filled d or f shell, its levels are less sure, since its starting structures and spins come from semilocal functionals, and a hybrid too can misplace such a shell."], "on DD-RSH-CAM": ["Our DFT code then relaxed the perfect cell and ten of the defect's structures in DD-RSH-CAM, on the same lattice but without dispersion forces. The perfect cell's atoms moved by up to 0.02 Å, which gained 0.02 eV, and the defect's structures were given the same moves beforehand. The valence-band top and the gap of 1.16 eV are DD-RSH-CAM's by our DFT code for the crystal's own cell, whose atoms were relaxed likewise, but on a k-mesh and with its symmetry kept. That narrowed the gap by 0.01 eV. DD-RSH-CAM's share of exact exchange falls from 100% at short range to 8% at long range, which is the inverse of the crystal's electronic permittivity, and is half way between at 0.4 Å.", "A carrier is widely spread in the hybrid. In so small a cell such a hole's exchange with itself and the size correction tend to make its level too deep, and it may really be shallow.", "At each structure's end our DFT code searched for a lower electronic state, with the net spin free. The atoms were held in that search, so it can miss a state that is lower only once they have moved. At a charge of +2 it found a state 0.19 eV lower, with a net moment of 4.0 μB, which isn't counted, since a carrier is in a band or a wide orbital there, which gains too much by exchange with itself in so small a cell. At a charge of +1 it found a state 0.06 eV lower, with a net moment of 5.0 μB, which isn't counted, since a carrier is in a band or a wide orbital there, which gains too much by exchange with itself in so small a cell.", "With r²SCAN+rVV10, VASP also relaxed the states that are stable or nearly so in a larger supercell, of 96 atoms whose images lie 15.0 Å apart, and corrected them likewise. That changed their energies by +0.03 eV at +1, +0.11 eV at 0 and +0.01 eV at −1. In that cell they and the perfect crystal were last relaxed with four k-points in place of one, which by itself changed their energies by up to 0.02 eV, except that a state with a trapped or a widely spread carrier kept one, and takes that change from a state without it. DD-RSH-CAM wasn't run in that cell, and its energies at those charges are given the same changes. Any other charge takes the change of the nearest one that was repeated.", "As the Fermi level rises through the gap, the defect's charge goes from 0 to −1. (0/−1) lies 0.15 eV above the valence-band top and 1.01 eV below the conduction-band bottom. No positive state was found to be stable in the gap (though the crossing (+1/0) lies only 0.16 eV inside the valence band).", "Counting from the valence-band top, the study from r²SCAN+rVV10's energies, in HSE06's gap of 1.1 eV, has (0/−1) at 0.12 eV. That puts (0/−1) 0.97 eV below HSE06's conduction-band bottom.", "At a charge of 0, with four unpaired electrons and 87% of the atoms' spin on one Mn, it has 4 Sb at 2.73 Å, where Al had 4 Sb at 2.65 Å. At a charge of −1, with five unpaired electrons and 95% of the atoms' spin on one Mn, it has 4 Sb at 2.73 Å, where Al had 4 Sb at 2.65 Å.", "In DD-RSH-CAM some of the charge is in a band at a charge of +4, −2, −3 and −4, so those are left out.", "The defect's own relaxation in DD-RSH-CAM gained 0.21 eV at +2, 0.15 eV at +1, 0.10 eV at 0 and 0.07 eV at −1. At a charge of 0 a carrier has a wide orbital, which in so small a cell gains up to 0.14 eV too much by exchange with itself, so it may be bound that much less.", "The following capture's numbers are only for information, and aren't settled, since a carrier has a wide orbital, which so small a cell confines. At a charge of 0 the defect can capture an electron from the conduction-band bottom, which frees 1.01 eV. The atoms then move, by 0.9 amu^½ Å in mass-weighted distance, and give 0.05 eV to phonons, so the emission peaks at 0.95 eV. They relax too little within the cell for the phonons' energy to be told from noise, but by a classical estimate the band is 0.12 eV wide at half its height at 300 K. As it came, that energy is 30 meV, for a Huang–Rhys factor of 1.8, which is only for information. The two states' parabolas cross 4.3 eV up, which is the classical barrier to capture without light. Any error in DD-RSH-CAM's gap passes into these energies.", "Where Mn has a partly filled d or f shell, its levels are less sure, since its starting structures and spins come from semilocal functionals, and a hybrid too can misplace such a shell."]}, "run_times": ["HSE06 single point, with a search for lower states, in our DFT code (48 atoms): 156 s on 8 vCPUs (AMD EPYC).", "HSE06 relaxation, with a search for lower states, in our DFT code, 11 runs (48 atoms): 459 to 3,516 s each on 8 vCPUs (AMD EPYC, Intel Xeon).", "HSE06 band edges of the host in our DFT code, 2 runs (4 atoms): 12 to 14 s each on 16 vCPUs (Intel Xeon).", "HSE06 relaxation of the host's own cell in our DFT code (4 atoms): 20 s on 8 vCPUs (Intel Xeon).", "DD-RSH-CAM single point, with a search for lower states, in our DFT code, 2 runs (48 atoms): 305 to 342 s each on 8 vCPUs (AMD EPYC, Intel Xeon).", "DD-RSH-CAM relaxation, with a search for lower states, in our DFT code, 11 runs (48 atoms): 171 to 1,624 s each on 8 vCPUs (AMD EPYC, Intel Xeon).", "DD-RSH-CAM band edges of the host in our DFT code, 2 runs (4 atoms): 16 to 21 s each on 16 vCPUs (Intel Xeon).", "DD-RSH-CAM relaxation of the host's own cell in our DFT code (4 atoms): 11 s on 8 vCPUs (AMD EPYC).", "HSE06 single point of a reference in our DFT code, 2 runs (1 to 29 atoms): 7 to 716 s each on 8 vCPUs (AMD EPYC).", "r²SCAN+rVV10 single point, with a search for lower states, in our DFT code, 3 runs (48 atoms): 53 to 90 s each on 8 vCPUs (AMD EPYC).", "r²SCAN+rVV10 single point of a reference in our DFT code, 2 runs (1 to 29 atoms): 6 to 79 s each on 8 vCPUs (AMD EPYC, Intel Xeon)."]}